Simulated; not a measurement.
{"material": "PtGa₂ on CdS(10-10)", "family": "semiconductors under one contact", "design": {"semiconductor": "CdS", "face": "(10-10)", "contact": "PtGa2"}, "name": "PtGa₂ on CdS(10-10)", "semiconductor": "CdS", "semiconductor_face": "(10-10)", "contact": "PtGa2", "contact_structure": "fluorite type", "contact_space_group": "Fm-3m", "spin": "none, so any magnetic order is left out", "terminating_element": null, "segregated_element": null, "method": "Periodic cells of alternating semiconductor and contact, each with two interfaces and its own orientation of the contact, which takes the strain. The learned potential PET-MAD chose each cell's endings and arrangement. Our DFT code then relaxed all but the semiconductor's middle in r²SCAN (PAW, 480 eV). A barrier joins r²SCAN's Fermi level to the bulk's HSE06 band edges through the electrostatic potential in that middle, with spin–orbit coupling in the valence edge. It and the interface energy are means of the cell's two interfaces. The interface energy is against the bulk semiconductor and the strained contact, whose strain energy is the learned potential's, at the chemical potentials given, and against the pure element for any added atoms. A relaxation has settled once its forces are under 0.12 eV/Å and the next step promises under 0.03 eV, or once they are under 0.35 eV/Å and two steps have gained under 0.03 eV.", "check_against_measurements": {"summary": "The calculated electron barriers were compared with 84 published values, for cleanly laid metals and a few silicides on 16 semiconductors, and their difference between two semiconductors under one contact was 0.42 eV off (root mean square), or 0.38 eV without two partly finished cases. Diamond, SiC, GaN and ZnO were then set aside, as their barriers had been 0.6 to 1.2 eV off in separate checks of changing the contact, and on the other eleven it was 0.30 eV off, against 0.58 eV for predicting none, with barriers that were 0.16 eV too low on average, and nearly 0.4 eV on ZnS, ZnTe and CdTe. The difference between two contacts on one III–V crystal was worse than predicting none, and so was that between two nitrides or other such compounds on Si or Ge. On Ge, counting a later comparison, six of the seven contacts that were calculated under 0.35 eV measure 0.49 to 0.60. The ordered alloys, InAs, GaSb, AlSb, AlP, BP, BAs, BeTe, CdSe, the polar faces of CdS, compound contacts on any of these but Si and Ge, hole barriers, interface energies and the effect of changing the face are unchecked.", "properties": {"electron barrier": {"bar": "missed, with an error in a change of 0.42 eV, against a bar of 0.40 and 1.50 for predicting no change, once two partly finished cases are counted", "least_change_taken_as_resolved": "0.45 eV"}}, "failed": {"a barrier's change between two contacts on one III–V crystal": "an error in a change of 0.22 eV, against a bar of 0.40 and 0.17 for predicting no change", "a barrier's change between two nitrides or other such compounds on Si or Ge": "an error in a change of 0.36 eV, against a bar of 0.40 and 0.26 for predicting no change"}}, "notes": ["with one cell, the barrier is that of the arrangement found, and another search could give a different one", "every interface is clean and at 0 K; the search lets the outer 3 to 4 Å of each crystal mix, which for a reactive metal can take up most or all of the contact, as that may be only 11 Å thick", "the search is short and can miss the lowest arrangement, and the barriers have no image lowering or band bending", "the k-mesh is shifted to leave out the zone's centre, so states at a band's very edge aren't sampled; a negative barrier means that the Fermi level lies in the band, and its size is rough", "VASP supplied the band edges' small steps from the k-mesh to the true extrema, and the spin–orbit shift"], "electron_barrier_eV": 0.39, "hole_barrier_eV": 1.77, "hse06_band_gap_eV": 2.16, "interface_energy_J_per_m2": 0.67, "values_are": "means over the cells", "cells_without_a_result": 0, "barrier_standard_error_eV": 0.14, "barrier_standard_error_is": "from the 0.14 eV by which such a contact's cells usually scatter", "chemical_potentials_against_the_elements_eV": {"Cd": -0.81, "S": -0.81, "Pt": -0.95, "Ga": -0.47}, "cells": [{"contact_face": "(111)", "contact_strains_percent": [-0.6, -6.8], "area_angstrom2": 56.5, "formula": "Cd28Ga32Pt16S28", "electron_barrier_eV": 0.39, "hole_barrier_eV": 1.77, "interface_energy_J_per_m2": 0.67, "k_mesh": [4, 4, 1], "largest_force_eV_per_angstrom": 0.086, "relaxation_settled": true, "thickest_mixed_layer_angstrom": 0.0, "contact_atoms": 48, "contact_atoms_over_3.6_angstrom_from_the_semiconductors": 36, "structure_from_the_learned_potential": {"lattice_angstrom": [[4.17, 6.778, 0.0], [-4.17, 6.778, 0.0], [2.1, 2.609, 39.991]], "species": ["Ga", "Ga", "Ga", "Ga", "Pt", "Pt", "Pt", "Pt", "Ga", "Ga", "Ga", "Ga", "Cd", "Cd", "S", "S", "S", "S", "Cd", "Cd", "Cd", "Cd", "S", "S", "Cd", "S", "Cd", "S", "Cd", "S", "Cd", "S", "Cd", "S", "Cd", "S", "Cd", "S", "Cd", "S", "Cd", "S", "Cd", "S", "Cd", "S", "Cd", "S", "Cd", "S", "Cd", "S", "Cd", "S", "Cd", "S", "S", "S", "Cd", "Cd", "Cd", "Cd", "S", "S", "S", "S", "Cd", "Cd", "Ga", "Ga", "Ga", "Ga", "Pt", "Pt", "Pt", "Pt", "Ga", "Ga", "Ga", "Ga", "Ga", "Ga", "Ga", "Ga", "Pt", "Pt", "Pt", "Pt", "Ga", "Ga", "Ga", "Ga", "Ga", "Ga", "Ga", "Ga", "Pt", "Pt", "Pt", "Pt", "Ga", "Ga", "Ga", "Ga"], "cartesian_positions_angstrom": [[2.08, 8.746, -15.559], [-2.09, 8.747, -15.559], [-0.006, 5.431, -15.576], [-0.006, 12.209, -15.576], [-2.092, 4.283, -14.673], [2.078, 4.283, -14.672], [-0.006, 0.991, -14.368], [-0.006, 7.768, -14.368], [-2.092, 6.577, -13.761], [2.078, 6.577, -13.761], [-0.006, 3.366, -13.497], [-0.006, 10.143, -13.498], [-0.007, 0.204, -11.651], [-0.007, 6.981, -11.651], [-0.008, 4.27, -11.343], [-0.008, 11.047, -11.343], [2.078, 7.59, -10.259], [-2.092, 7.59, -10.259], [2.077, 10.134, -10.176], [-2.093, 10.134, -10.176], [-2.088, 6.774, -7.832], [2.082, 6.774, -7.832], [-2.087, 4.217, -7.795], [2.083, 4.217, -7.795], [-0.002, 3.379, -6.602], [-0.003, 0.824, -6.631], [-0.002, 10.156, -6.602], [-0.003, 7.601, -6.631], [0.0, 0.003, -4.214], [0.0, 11.004, -4.214], [0.0, 6.781, -4.214], [0.0, 4.226, -4.214], [2.085, 3.392, -3.01], [-2.085, 7.615, -3.01], [-2.085, 3.392, -3.01], [2.085, 7.615, -3.01], [-2.085, 6.781, -0.602], [-2.085, 4.226, -0.602], [2.085, 6.781, -0.602], [2.085, 4.226, -0.602], [0.0, 10.169, 0.602], [0.0, 7.615, 0.602], [0.0, 3.392, 0.602], [0.0, 0.837, 0.602], [0.0, 6.781, 3.01], [0.0, 4.226, 3.01], [0.0, 0.003, 3.01], [0.0, 11.004, 3.01], [-2.085, 3.392, 4.214], [2.085, 7.615, 4.214], [2.085, 3.392, 4.214], [-2.085, 7.615, 4.214], [2.086, 6.753, 6.59], [2.09, 4.199, 6.643], [-2.084, 6.753, 6.59], [-2.08, 4.199, 6.643], [0.001, 7.596, 7.776], [0.001, 0.819, 7.776], [0.005, 10.149, 7.848], [0.005, 3.372, 7.848], [0.005, 6.709, 10.142], [0.005, 13.486, 10.142], [0.005, 10.969, 10.285], [0.005, 4.191, 10.285], [-2.081, 7.643, 11.232], [2.09, 7.643, 11.232], [2.091, 3.483, 11.616], [-2.079, 3.482, 11.617], [-2.079, 7.68, 13.565], [2.092, 7.68, 13.565], [0.007, 11.281, 13.689], [0.007, 4.504, 13.689], [2.093, 10.111, 14.414], [-2.078, 10.111, 14.414], [0.004, -0.017, 14.678], [0.004, 6.76, 14.678], [2.091, 5.641, 15.628], [-2.08, 5.641, 15.628], [0.009, 2.32, 15.562], [0.009, 9.097, 15.562], [-2.076, 10.108, 17.086], [0.008, 6.74, 17.255], [-4.163, 6.74, 17.255], [-2.076, 3.331, 17.086], [0.008, 2.329, 18.156], [-2.078, 5.625, 18.222], [2.093, 5.625, 18.222], [0.008, 9.106, 18.156], [0.009, 11.399, 19.27], [2.094, 7.998, 19.176], [-2.076, 7.998, 19.176], [0.009, 4.622, 19.27], [0.009, 2.273, 20.745], [-2.076, 5.678, 20.849], [2.094, 5.678, 20.849], [0.009, 9.05, 20.745], [2.094, 8.052, 21.816], [0.008, 11.339, 21.86], [0.008, 4.561, 21.86], [-2.077, 8.052, 21.816], [2.095, 3.564, 22.936], [0.01, 6.934, 22.748], [0.01, 0.157, 22.748], [-2.076, 3.564, 22.936]]}, "structure_relaxed_in_r2scan": {"lattice_angstrom": [[4.17, 6.778, 0.0], [-4.17, 6.778, 0.0], [2.1, 2.589, 39.927]], "species": ["Ga", "Ga", "Ga", "Ga", "Pt", "Pt", "Pt", "Pt", "Ga", "Ga", "Ga", "Ga", "Cd", "Cd", "S", "S", "S", "S", "Cd", "Cd", "Cd", "Cd", "S", "S", "Cd", "S", "Cd", "S", "Cd", "S", "Cd", "S", "Cd", "S", "Cd", "S", "Cd", "S", "Cd", "S", "Cd", "S", "Cd", "S", "Cd", "S", "Cd", "S", "Cd", "S", "Cd", "S", "Cd", "S", "Cd", "S", "S", "S", "Cd", "Cd", "Cd", "Cd", "S", "S", "S", "S", "Cd", "Cd", "Ga", "Ga", "Ga", "Ga", "Pt", "Pt", "Pt", "Pt", "Ga", "Ga", "Ga", "Ga", "Ga", "Ga", "Ga", "Ga", "Pt", "Pt", "Pt", "Pt", "Ga", "Ga", "Ga", "Ga", "Ga", "Ga", "Ga", "Ga", "Pt", "Pt", "Pt", "Pt", "Ga", "Ga", "Ga", "Ga"], "cartesian_positions_angstrom": [[2.079, 8.745, -15.551], [-2.092, 8.745, -15.551], [-0.007, 5.43, -15.556], [-0.007, 12.208, -15.556], [-2.092, 4.305, -14.663], [2.078, 4.305, -14.663], [-0.006, 1.007, -14.391], [-0.006, 7.784, -14.391], [-2.091, 6.609, -13.7], [2.079, 6.609, -13.7], [-0.007, 3.38, -13.522], [-0.007, 10.158, -13.522], [-0.006, 0.202, -11.664], [-0.006, 6.979, -11.664], [-0.006, 4.247, -11.357], [-0.006, 11.025, -11.357], [2.08, 7.582, -10.249], [-2.091, 7.582, -10.249], [2.079, 10.125, -10.184], [-2.091, 10.125, -10.184], [-2.088, 6.765, -7.84], [2.082, 6.765, -7.84], [-2.088, 4.213, -7.795], [2.083, 4.213, -7.795], [-0.002, 3.37, -6.607], [-0.003, 0.821, -6.628], [-0.002, 10.147, -6.607], [-0.003, 7.598, -6.628], [0.0, 0.003, -4.214], [0.0, 11.004, -4.214], [0.0, 6.781, -4.214], [0.0, 4.226, -4.214], [2.085, 3.392, -3.01], [-2.085, 7.615, -3.01], [-2.085, 3.392, -3.01], [2.085, 7.615, -3.01], [-2.085, 6.781, -0.602], [-2.085, 4.226, -0.602], [2.085, 6.781, -0.602], [2.085, 4.226, -0.602], [0.0, 10.169, 0.602], [0.0, 7.615, 0.602], [0.0, 3.392, 0.602], [0.0, 0.837, 0.602], [0.0, 6.781, 3.01], [0.0, 4.226, 3.01], [0.0, 0.003, 3.01], [0.0, 11.004, 3.01], [-2.085, 3.392, 4.214], [2.085, 7.615, 4.214], [2.085, 3.392, 4.214], [-2.085, 7.615, 4.214], [2.087, 6.749, 6.603], [2.088, 4.201, 6.635], [-2.083, 6.75, 6.603], [-2.082, 4.201, 6.635], [0.002, 7.595, 7.788], [0.002, 0.817, 7.788], [0.003, 10.146, 7.85], [0.003, 3.368, 7.85], [0.004, 6.725, 10.173], [0.004, 13.503, 10.173], [0.005, 10.977, 10.266], [0.005, 4.199, 10.266], [-2.081, 7.666, 11.278], [2.089, 7.666, 11.278], [2.09, 3.532, 11.655], [-2.08, 3.532, 11.655], [-2.079, 7.68, 13.608], [2.091, 7.68, 13.608], [0.007, 11.258, 13.657], [0.007, 4.48, 13.657], [2.092, 10.102, 14.457], [-2.078, 10.102, 14.457], [0.006, -0.03, 14.701], [0.006, 6.748, 14.701], [2.091, 5.654, 15.627], [-2.079, 5.654, 15.627], [0.008, 2.327, 15.586], [0.007, 9.105, 15.586], [-2.077, 10.092, 17.086], [0.007, 6.738, 17.255], [-4.163, 6.738, 17.255], [-2.077, 3.314, 17.086], [0.008, 2.332, 18.163], [-2.078, 5.646, 18.199], [2.092, 5.646, 18.199], [0.008, 9.11, 18.163], [0.008, 11.413, 19.232], [2.093, 8.01, 19.17], [-2.077, 8.01, 19.17], [0.007, 4.635, 19.232], [0.008, 2.25, 20.738], [-2.077, 5.663, 20.811], [2.093, 5.663, 20.811], [0.008, 9.027, 20.738], [2.094, 8.025, 21.796], [0.008, 11.334, 21.812], [0.008, 4.556, 21.812], [-2.077, 8.025, 21.796], [2.093, 3.574, 22.901], [0.008, 6.932, 22.722], [0.008, 0.154, 22.722], [-2.077, 3.574, 22.901]]}}], "notes_on_the_results": {"notes": ["the calculated gap is 0.2 to 0.4 eV narrower than the measured one"]}, "run_times": ["structure search with the learned potential PET-MAD (104 atoms): 844 s on 16 vCPUs (Intel Xeon).", "r²SCAN relaxation in our DFT code (104 atoms): 86 s on 16 vCPUs (AMD EPYC).", "r²SCAN single point in our DFT code (104 atoms): 961 s on 16 vCPUs (Intel Xeon)."]}